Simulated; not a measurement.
{"formula": "LiAl(PO4)(OH)", "space_group": "P-1", "property": "relaxed structure and ground state", "method": {"name": "r²SCANh", "program": "dft", "in_general": "The crystal is relaxed with density functional theory in a plane-wave PAW code, using r²SCANh, a hybrid of r²SCAN with a tenth of exact exchange, with spin. DFT starts from a learned potential's guess (PET-MAD or PET-OMat) where that lies near the starting structure, and from the starting structure too where the guess goes far. A few collinear magnetic orders are tried wherever a moment survives, and the relaxation keeps the starting symmetry unless such an order lowers it. All this is at 0 K, for perfectly ordered crystals, without zero-point energy, spin–orbit coupling, a Hubbard U or long-range dispersion forces. Here r²SCAN relaxes each crystal first and searches its magnetic orders. r²SCANh then relaxes it again on a coarser k-mesh, and its energy is corrected to the usual mesh by the change that r²SCAN shows between the two. That leaves an error of about 2 meV per atom in an insulator, and up to 20 in a metal. Where both functionals give a crystal no moments and a gap of over 0.15 eV, and r²SCAN shows that the coarser mesh displaces its structure, that is corrected in the same way."}, "structure": {"cell": {"a": 5.021, "b": 5.177, "c": 7.022, "alpha": 106.55, "beta": 109.37, "gamma": 97.88}, "sites": [["Li", "2i", 0.2502, 0.6087, 0.1837], ["Al", "1a", 0, 0, 0], ["Al", "1b", 0, 0, 0.5], ["H", "2i", 0.3403, 0.0702, 0.3471], ["P", "2i", 0.3255, 0.6408, 0.7674], ["O", "2i", 0.1217, 0.6732, 0.8907], ["O", "2i", 0.139, 0.9596, 0.2747], ["O", "2i", 0.2601, 0.7893, 0.6045], ["O", "2i", 0.3035, 0.3317, 0.6615], ["O", "2i", 0.3562, 0.2391, 0.0729]], "relaxed_in": "r²SCANh", "starting_structure": "a measured one from the Crystallography Open Database", "before_relaxation": {"space_group": "P-1", "cell": {"a": 5.032, "b": 5.188, "c": 7.019, "alpha": 106.62, "beta": 109.27, "gamma": 97.9}, "sites": [["Li", "2i", 0.2506, 0.6102, 0.1899], ["Al", "1a", 0, 0, 0], ["Al", "1b", 0, 0, 0.5], ["H", "2i", 0.312, 0.054, 0.348], ["P", "2i", 0.3261, 0.6418, 0.7665], ["O", "2i", 0.1221, 0.6753, 0.8897], ["O", "2i", 0.1361, 0.9581, 0.2735], ["O", "2i", 0.2627, 0.7903, 0.6035], ["O", "2i", 0.3018, 0.3326, 0.6592], ["O", "2i", 0.3562, 0.24, 0.0743]]}}, "values": {"volume_Å3_per_atom": 8.86, "density_g_per_cm3": 3.04, "formation_energy_eV_per_atom": -2.583, "band_gap_eV": 7.77, "least_direct_gap_eV": 7.8, "magnetic_order": "none"}, "measured": ["Measured at an unlisted temperature: a = 5.032 Å, b = 5.188 Å, c = 7.019 Å, α = 106.62°, β = 109.27° and γ = 97.90° (Groat et al., American Mineralogist 75, 992, 1990; COD 9001290). The relaxed volume is 0.4% smaller. In the measured cell, the relaxed fractional coordinates put every atom but H within 0.05 Å of its measured place, and every H within 0.16 Å. A measured place of H is often rough, above all where it was found with X-rays, which hardly see H and put it too near the atom that it is bonded to."], "notes_on_the_results": {"notes": ["Relaxed LiAl(PO₄)(OH): space group P-1, 18 atoms in the primitive cell, 8.86 Å³ per atom, 3.04 g/cm³", "Neighbours: Li has 6 O (5 at 1.97 to 2.08 and 1 at 2.82 Å) and 1 Li at 2.74 Å [4 more O at 3.24 to 3.32 Å]. Al1 and Al2 have 6 O at 1.85 to 1.92 Å [AlO₆ octahedron, angles 87 to 93°]. H has 1 O at 0.97 Å, and faces 1 O at 1.92 Å (O–H···O 160°). P has 4 O (3 at 1.53 and 1 at 1.54 Å). O1 has 1 P at 1.54 Å, 1 Al at 1.92 Å and 2 Li at 2.02 and 2.08 Å. O2 has 1 H at 0.97 Å, 2 Al at 1.90 and 1.91 Å and 1 Li at 1.97 Å. O3 has 1 P at 1.53 Å, 1 Al at 1.91 Å (P–O–Al 140°) and 1 Li at 2.82 Å. O4 and O5 have 1 P at 1.53 Å, 1 Al at 1.85 to 1.89 Å and 1 Li at 2.06 to 2.07 Å. The shortest Li–P distance is 2.62 Å, Li–Al 2.91 Å and Al–Al 3.51 Å.", "DFT ends in this structure both from the starting structure and from a learned potential's guess. Those two relaxations were in r²SCAN, from whose result r²SCANh went on.", "Formation energy: −2.583 eV per atom, from bcc Li (space group Im-3m), fcc Al (space group Fm-3m), H₂ molecules, black P (space group Cmce; measured enthalpies usually start from red P or else from white P, which lies higher) and O₂ molecules.", "Magnetism: no moments.", "r²SCAN had relaxed the crystal to 8.93 Å³ per atom.", "Band gap (r²SCANh): 7.77 eV, indirect, from a point near k = (0.34, 0.08, −0.23) to Γ. The least direct gap is 7.80 eV, at Γ. On this structure r²SCAN's gap is 6.82 eV, and its least direct gap is 6.86 eV. Here k is in the reciprocal axes of the conventional cell."]}, "run_times": {"this_calculation": ["r²SCAN single point, 4 runs (18 atoms): from 6 s (72 k-points, spin-polarised) to 12 s (270 k-points) on 16 vCPUs, summing to 37 s.", "r²SCAN single point (18 atoms, 3×3×3 k-mesh): 3 s on 4 vCPUs (AMD EPYC).", "r²SCAN relaxation, 2 runs (18 atoms, 7 steps): 9 s (72 k-points) and 17 s (45 k-points) on 16 vCPUs (Intel Xeon).", "r²SCANh relaxation (18 atoms, 3×3×3 k-mesh, 6 steps): 20 s on 16 vCPUs (Intel Xeon).", "r²SCAN single point with band energies, 2 runs (18 atoms, 72 k-points): 4 s (bands at 30 k-points) and 8 s (bands at 215 k-points) on 16 vCPUs.", "r²SCAN single point with band energies (18 atoms, 72 k-points, bands at 15 k-points): 6 s on 4 vCPUs (AMD EPYC).", "r²SCANh single point with band energies (18 atoms, 45 k-points, bands at 2 k-points): 24 s on 16 vCPUs (AMD EPYC).", "Together these used 32 vCPU-minutes."]}}